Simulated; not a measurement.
{"material": "amorphous Al₀.₉Y₀.₁O₁.₅ on GaN", "family": "amorphous insulators on GaN and silicon carbide", "design": {"channel": "GaN", "host": "Al", "guest": "Y", "share": 0.1, "nitrogen": 0}, "what": "one periodic stack of amorphous Al₀.₉Y₀.₁O₁.₅ and GaN(0001), with two interfaces", "formula": "Al45Ga120Y5H18N120O84", "method": "Quenched from the melt with the learned potential PET-MAD, and partly relaxed in r²SCAN with the channel's inner planes held. The barriers use this stack's line-up, HSE06 edges for the channel, and dielectric-dependent PBE0 edges for the vibrating glass. The channel is two mirrored halves, whose backs are capped with hydrogen and face each other across a gap.", "check_against_measurements": {"summary": "Barriers for holes were compared with 18 photoemission values from three groups, mostly of simple oxides on GaN. A change of insulator within one group's values was 0.63 eV off, against 1.03 eV for predicting no change, but among the metal oxides alone it was hardly better than predicting no change. Barriers for electrons failed the same check (1.6 eV off, no better than no change), and oxynitrides, the interface's own dipole and the other properties are unchecked.", "properties": {"barrier for holes": {"bar": "missed, with an error in a change of 0.63 eV, where 0.5 was allowed and predicting no change gives 1.03", "least_change_taken_as_resolved": "0.65 eV"}}, "failed": {"barrier for electrons": "an error in a change of 1.63 eV, against a bar of 0.50 and 1.60 for predicting no change"}}, "known_limit": "Against 12 measured cases on GaN and SiC, ten of this method's conduction edges were within about 0.8 eV, as often high as low. MgO's was about 3 eV too low, and that of an oxide of Al and Ti 1.5 eV too high. So a change in the barrier for electrons between insulators was no better than predicting none.", "caveats": ["By our own rule, a cell is partly crystallised if its cations' strongest Bragg peak is over half a perfect crystal's. Glassy ones have 0.15 to 0.4 of it, and some lie between.", "The hybrid's gaps of these glasses can miss those of real films by about 2 eV either way. Silica's is 9.9 eV against a measured 8.9 (Afanas'ev and Stesmans, 2000), and MgO's barriers on GaN are 2.3 eV for holes and 0.1 for electrons, against a measured 1.2 and 2.8 (Supardan and colleagues, 2019)."], "against_photoemission": "This very pair wasn't compared. In the check's Al₂O₃ on GaN, the insulator's conduction edge over the channel's valence edge is 0.13 eV above the median of 3 series of measurements (whose values span 0.8 eV), and the barrier for holes is within 0.1 eV of the median of 2 series of measurements (whose values span 0.8 eV). This design may miss by another amount.", "quench_ps": 13.8, "partly_crystallised": false, "strongest_bragg_peak_of_the_cations": 0.28, "barriers_ev": {"electrons": 2.506, "holes": 1.391}, "r2scan_gap_at_one_k_point_ev": 2.166, "largest_force_left_ev_angstrom": 0.048, "structure_from_learned_potential": {"lattice_angstrom": [[9.567, 5.524, 0.0], [-9.567, 5.524, 0.0], [0.0, 0.0, 45.673]], "sites_fractional": [["Ga", 0.9974, 0.4994, 0.6114], ["Ga", 0.1654, 0.8373, 0.6096], ["Ga", 0.9992, 0.9948, 0.6142], ["Ga", 0.1649, 0.3285, 0.6165], ["Ga", 0.3329, 0.6683, 0.6153], ["Ga", 0.3332, 0.169, 0.6154], ["Ga", 0.4979, 0.4982, 0.6139], ["Ga", 0.6617, 0.8321, 0.6147], ["Ga", 0.4983, 0.9961, 0.614], ["Ga", 0.6612, 0.3253, 0.6124], ["Ga", 0.8212, 0.6555, 0.6168], ["Ga", 0.8343, 0.1677, 0.6142], ["N", 0.1672, 0.668, 0.5994], ["N", 0.336, 0.0052, 0.5999], ["N", 0.1647, 0.164, 0.6006], ["N", 0.3286, 0.4981, 0.6021], ["N", 0.4965, 0.8302, 0.5997], ["N", 0.4971, 0.3304, 0.5996], ["N", 0.6627, 0.6654, 0.6004], ["N", 0.8335, 0.9996, 0.6015], ["N", 0.6672, 0.1626, 0.5996], ["N", 0.8273, 0.4953, 0.6002], ["N", 0.9895, 0.8236, 0.6002], ["N", 0.0021, 0.3326, 0.6008], ["Ga", 0.1678, 0.6668, 0.5568], ["Ga", 0.335, 0.0022, 0.5571], ["Ga", 0.1668, 0.1666, 0.5578], ["Ga", 0.3325, 0.4998, 0.5582], ["Ga", 0.4996, 0.8327, 0.5574], ["Ga", 0.4991, 0.3326, 0.5572], ["Ga", 0.6665, 0.6666, 0.5578], ["Ga", 0.8332, 0.9998, 0.5579], ["Ga", 0.6669, 0.1661, 0.5571], ["Ga", 0.8322, 0.5002, 0.5573], ["Ga", 0.9972, 0.8314, 0.5573], ["Ga", 0.0008, 0.3326, 0.5575], ["N", 0.0, 0.5, 0.5434], ["N", 0.1667, 0.8333, 0.5434], ["N", 0.0, 0.0, 0.5434], ["N", 0.1667, 0.3333, 0.5434], ["N", 0.3333, 0.6667, 0.5434], ["N", 0.3333, 0.1667, 0.5434], ["N", 0.5, 0.5, 0.5434], ["N", 0.6667, 0.8333, 0.5434], ["N", 0.5, 0.0, 0.5434], ["N", 0.6667, 0.3333, 0.5434], ["N", 0.8333, 0.6667, 0.5434], ["N", 0.8333, 0.1667, 0.5434], ["Ga", 0.0, 0.5, 0.5006], ["Ga", 0.1667, 0.8333, 0.5006], ["Ga", 0.0, 0.0, 0.5006], ["Ga", 0.1667, 0.3333, 0.5006], ["Ga", 0.3333, 0.6667, 0.5006], ["Ga", 0.3333, 0.1667, 0.5006], ["Ga", 0.5, 0.5, 0.5006], ["Ga", 0.6667, 0.8333, 0.5006], ["Ga", 0.5, 0.0, 0.5006], ["Ga", 0.6667, 0.3333, 0.5006], ["Ga", 0.8333, 0.6667, 0.5006], ["Ga", 0.8333, 0.1667, 0.5006], ["N", 0.1667, 0.6667, 0.4866], ["N", 0.3333, 1.0, 0.4866], ["N", 0.1667, 0.1667, 0.4866], ["N", 0.3333, 0.5, 0.4866], ["N", 0.5, 0.8333, 0.4866], ["N", 0.5, 0.3333, 0.4866], ["N", 0.6667, 0.6667, 0.4866], ["N", 0.8333, 1.0, 0.4866], ["N", 0.6667, 0.1667, 0.4866], ["N", 0.8333, 0.5, 0.4866], ["N", 0.0, 0.8333, 0.4866], ["N", 1.0, 0.3333, 0.4866], ["Ga", 0.1667, 0.6667, 0.4437], ["Ga", 0.3333, 1.0, 0.4437], ["Ga", 0.1667, 0.1667, 0.4437], ["Ga", 0.3333, 0.5, 0.4437], ["Ga", 0.5, 0.8333, 0.4437], ["Ga", 0.5, 0.3333, 0.4437], ["Ga", 0.6667, 0.6667, 0.4437], ["Ga", 0.8333, 1.0, 0.4437], ["Ga", 0.6667, 0.1667, 0.4437], ["Ga", 0.8333, 0.5, 0.4437], ["Ga", 0.0, 0.8333, 0.4437], ["Ga", 1.0, 0.3333, 0.4437], ["N", 0.0, 0.5, 0.4297], ["N", 0.1667, 0.8333, 0.4297], ["N", 0.0, 0.0, 0.4297], ["N", 0.1667, 0.3333, 0.4297], ["N", 0.3333, 0.6667, 0.4297], ["N", 0.3333, 0.1667, 0.4297], ["N", 0.5, 0.5, 0.4297], ["N", 0.6667, 0.8333, 0.4297], ["N", 0.5, 0.0, 0.4297], ["N", 0.6667, 0.3333, 0.4297], ["N", 0.8333, 0.6667, 0.4297], ["N", 0.8333, 0.1667, 0.4297], ["Ga", 0.0, 0.5, 0.3869], ["Ga", 0.1667, 0.8333, 0.3869], ["Ga", 0.0, 0.0, 0.3869], ["Ga", 0.1667, 0.3333, 0.3869], ["Ga", 0.3333, 0.6667, 0.3869], ["Ga", 0.3333, 0.1667, 0.3869], ["Ga", 0.5, 0.5, 0.3869], ["Ga", 0.6667, 0.8333, 0.3869], ["Ga", 0.5, 0.0, 0.3869], ["Ga", 0.6667, 0.3333, 0.3869], ["Ga", 0.8333, 0.6667, 0.3869], ["Ga", 0.8333, 0.1667, 0.3869], ["N", 0.1667, 0.6667, 0.3728], ["N", 0.3333, 1.0, 0.3728], ["N", 0.1667, 0.1667, 0.3728], ["N", 0.3333, 0.5, 0.3728], ["N", 0.5, 0.8333, 0.3728], ["N", 0.5, 0.3333, 0.3728], ["N", 0.6667, 0.6667, 0.3728], ["N", 0.8333, 1.0, 0.3728], ["N", 0.6667, 0.1667, 0.3728], ["N", 0.8333, 0.5, 0.3728], ["N", 0.0, 0.8333, 0.3728], ["N", 1.0, 0.3333, 0.3728], ["H", 0.3333, 1.0, 0.3505], ["H", 0.1667, 0.1667, 0.3505], ["H", 0.3333, 0.5, 0.3505], ["H", 0.5, 0.8333, 0.3505], ["H", 0.6667, 0.6667, 0.3505], ["H", 0.6667, 0.1667, 0.3505], ["H", 0.8333, 0.5, 0.3505], ["H", 0.0, 0.8333, 0.3505], ["H", 1.0, 0.3333, 0.3505], ["Ga", 0.0139, 0.5018, 0.9984], ["Ga", 0.1721, 0.8358, 0.9985], ["Ga", 0.0009, 0.9961, 0.9995], ["Ga", 0.1701, 0.3235, 0.0022], ["Ga", 0.3401, 0.6705, 0.9998], ["Ga", 0.3384, 0.1649, 0.0011], ["Ga", 0.5086, 0.4982, 0.998], ["Ga", 0.6716, 0.8309, 0.005], ["Ga", 0.5061, 0.9992, 0.0028], ["Ga", 0.673, 0.3277, 0.9973], ["Ga", 0.8393, 0.6669, 0.9967], ["Ga", 0.8351, 0.1654, 0.0008], ["N", 0.1723, 0.6682, 0.0135], ["N", 0.3379, 0.999, 0.0143], ["N", 0.1694, 0.1582, 0.0157], ["N", 0.3393, 0.4988, 0.0117], ["N", 0.5026, 0.8302, 0.0163], ["N", 0.5081, 0.333, 0.013], ["N", 0.6729, 0.6601, 0.0143], ["N", 0.8389, 0.0018, 0.0146], ["N", 0.6721, 0.1676, 0.0154], ["N", 0.8419, 0.5, 0.0103], ["N", 0.0012, 0.8292, 0.0132], ["N", 0.005, 0.3336, 0.0141], ["Ga", 0.1671, 0.667, 0.0564], ["Ga", 0.3332, 0.9996, 0.0569], ["Ga", 0.1667, 0.1648, 0.0575], ["Ga", 0.335, 0.5005, 0.0561], ["Ga", 0.4995, 0.8328, 0.058], ["Ga", 0.5016, 0.3335, 0.0561], ["Ga", 0.6677, 0.6642, 0.0569], ["Ga", 0.8352, 0.0015, 0.0573], ["Ga", 0.6676, 0.1676, 0.0573], ["Ga", 0.8344, 0.5002, 0.0552], ["Ga", 0.9997, 0.8323, 0.0561], ["Ga", 0.0003, 0.3339, 0.0568], ["N", 0.0, 0.5, 0.0709], ["N", 0.1667, 0.8333, 0.0709], ["N", 0.0, 0.0, 0.0709], ["N", 0.1667, 0.3333, 0.0709], ["N", 0.3333, 0.6667, 0.0709], ["N", 0.3333, 0.1667, 0.0709], ["N", 0.5, 0.5, 0.0709], ["N", 0.6667, 0.8333, 0.0709], ["N", 0.5, 0.0, 0.0709], ["N", 0.6667, 0.3333, 0.0709], ["N", 0.8333, 0.6667, 0.0709], ["N", 0.8333, 0.1667, 0.0709], ["Ga", 0.0, 0.5, 0.1137], ["Ga", 0.1667, 0.8333, 0.1137], ["Ga", 0.0, 0.0, 0.1137], ["Ga", 0.1667, 0.3333, 0.1137], ["Ga", 0.3333, 0.6667, 0.1137], ["Ga", 0.3333, 0.1667, 0.1137], ["Ga", 0.5, 0.5, 0.1137], ["Ga", 0.6667, 0.8333, 0.1137], ["Ga", 0.5, 0.0, 0.1137], ["Ga", 0.6667, 0.3333, 0.1137], ["Ga", 0.8333, 0.6667, 0.1137], ["Ga", 0.8333, 0.1667, 0.1137], ["N", 0.1667, 0.6667, 0.1277], ["N", 0.3333, 1.0, 0.1277], ["N", 0.1667, 0.1667, 0.1277], ["N", 0.3333, 0.5, 0.1277], ["N", 0.5, 0.8333, 0.1277], ["N", 0.5, 0.3333, 0.1277], ["N", 0.6667, 0.6667, 0.1277], ["N", 0.8333, 1.0, 0.1277], ["N", 0.6667, 0.1667, 0.1277], ["N", 0.8333, 0.5, 0.1277], ["N", 0.0, 0.8333, 0.1277], ["N", 1.0, 0.3333, 0.1277], ["Ga", 0.1667, 0.6667, 0.1706], ["Ga", 0.3333, 1.0, 0.1706], ["Ga", 0.1667, 0.1667, 0.1706], ["Ga", 0.3333, 0.5, 0.1706], ["Ga", 0.5, 0.8333, 0.1706], ["Ga", 0.5, 0.3333, 0.1706], ["Ga", 0.6667, 0.6667, 0.1706], ["Ga", 0.8333, 1.0, 0.1706], ["Ga", 0.6667, 0.1667, 0.1706], ["Ga", 0.8333, 0.5, 0.1706], ["Ga", 0.0, 0.8333, 0.1706], ["Ga", 1.0, 0.3333, 0.1706], ["N", 0.0, 0.5, 0.1846], ["N", 0.1667, 0.8333, 0.1846], ["N", 0.0, 0.0, 0.1846], ["N", 0.1667, 0.3333, 0.1846], ["N", 0.3333, 0.6667, 0.1846], ["N", 0.3333, 0.1667, 0.1846], ["N", 0.5, 0.5, 0.1846], ["N", 0.6667, 0.8333, 0.1846], ["N", 0.5, 0.0, 0.1846], ["N", 0.6667, 0.3333, 0.1846], ["N", 0.8333, 0.6667, 0.1846], ["N", 0.8333, 0.1667, 0.1846], ["Ga", 0.0, 0.5, 0.2275], ["Ga", 0.1667, 0.8333, 0.2275], ["Ga", 0.0, 0.0, 0.2275], ["Ga", 0.1667, 0.3333, 0.2275], ["Ga", 0.3333, 0.6667, 0.2275], ["Ga", 0.3333, 0.1667, 0.2275], ["Ga", 0.5, 0.5, 0.2275], ["Ga", 0.6667, 0.8333, 0.2275], ["Ga", 0.5, 0.0, 0.2275], ["Ga", 0.6667, 0.3333, 0.2275], ["Ga", 0.8333, 0.6667, 0.2275], ["Ga", 0.8333, 0.1667, 0.2275], ["N", 0.1667, 0.6667, 0.2415], ["N", 0.3333, 1.0, 0.2415], ["N", 0.1667, 0.1667, 0.2415], ["N", 0.3333, 0.5, 0.2415], ["N", 0.5, 0.8333, 0.2415], ["N", 0.5, 0.3333, 0.2415], ["N", 0.6667, 0.6667, 0.2415], ["N", 0.8333, 1.0, 0.2415], ["N", 0.6667, 0.1667, 0.2415], ["N", 0.8333, 0.5, 0.2415], ["N", 0.0, 0.8333, 0.2415], ["N", 1.0, 0.3333, 0.2415], ["H", 0.3333, 1.0, 0.2638], ["H", 0.1667, 0.1667, 0.2638], ["H", 0.3333, 0.5, 0.2638], ["H", 0.5, 0.8333, 0.2638], ["H", 0.6667, 0.6667, 0.2638], ["H", 0.6667, 0.1667, 0.2638], ["H", 0.8333, 0.5, 0.2638], ["H", 0.0, 0.8333, 0.2638], ["H", 1.0, 0.3333, 0.2638], ["Y", 0.5152, 0.8332, 0.6889], ["O", 0.2694, 0.2788, 0.9184], ["Al", 0.5389, 0.5363, 0.7903], ["O", 0.1999, 0.3542, 0.8001], ["Al", 0.8231, 0.6897, 0.8678], ["Al", 0.9537, 0.49, 0.6874], ["O", 0.528, 0.0046, 0.6534], ["O", 0.8424, 0.2, 0.6559], ["O", 0.4934, 0.3621, 0.6998], ["O", 0.8918, 0.7847, 0.7218], ["O", 0.5201, 0.1752, 0.7986], ["O", 0.536, 0.4961, 0.9557], ["O", 0.021, 0.8383, 0.7963], ["Al", 0.4035, 0.723, 0.7588], ["O", 0.5455, 0.9043, 0.7579], ["O", 0.5428, 0.0463, 0.8557], ["Al", 0.0657, 0.6602, 0.8845], ["O", 0.6619, 0.2928, 0.7491], ["O", 0.1244, 0.2917, 0.8628], ["Al", 0.2652, 0.9777, 0.7381], ["O", 0.4783, 0.2362, 0.8585], ["Al", 0.1597, 0.1324, 0.9424], ["O", 0.4017, 0.469, 0.8769], ["Al", 0.5195, 0.4202, 0.8609], ["O", 0.4221, 0.3447, 0.7643], ["Al", 0.4846, 0.2159, 0.7654], ["O", 0.446, 0.074, 0.7394], ["O", 0.0171, 0.5385, 0.6507], ["Y", 0.76, 0.4511, 0.9176], ["O", 0.5845, 0.7953, 0.8718], ["O", 0.8419, 0.1919, 0.9599], ["O", 0.5416, 0.9966, 0.9641], ["Y", 0.9005, 0.2638, 0.8755], ["O", 0.7979, 0.8176, 0.9137], ["O", 0.4139, 0.0283, 0.9128], ["O", 0.1325, 0.9837, 0.9176], ["O", 0.8375, 0.8212, 0.8417], ["O", 0.9554, 0.7298, 0.8947], ["O", 0.6529, 0.8043, 0.966], ["O", 0.31, 0.4192, 0.7096], ["O", 0.6486, 0.7705, 0.7132], ["O", 0.0783, 0.667, 0.6962], ["O", 0.113, 0.6653, 0.8468], ["Al", 0.1809, 0.9814, 0.8011], ["Al", 0.5348, 0.8426, 0.9464], ["O", 0.1267, 0.2647, 0.9641], ["O", 0.8114, 0.916, 0.7595], ["Al", 0.7587, 0.4629, 0.735], ["O", 0.041, 0.3023, 0.912], ["O", 0.7724, 0.6207, 0.6569], ["Al", 0.2491, 0.9191, 0.9258], ["O", 0.3282, 0.1828, 0.9611], ["Al", 0.2276, 0.2331, 0.7776], ["Al", 0.2146, 0.624, 0.9344], ["Al", 0.3429, 0.3361, 0.6758], ["O", 0.9082, 0.3493, 0.8326], ["Al", 0.1353, 0.2328, 0.8295], ["Al", 0.6639, 0.6849, 0.9414], ["O", 0.1685, 0.8379, 0.9593], ["Al", 0.1733, 0.9943, 0.6689], ["O", 0.39, 0.7513, 0.8392], ["Al", 0.6725, 0.1377, 0.9408], ["O", 0.6782, 0.9373, 0.8163], ["O", 0.3393, 0.6806, 0.7213], ["O", 0.5319, 0.7021, 0.9214], ["O", 0.6552, 0.5456, 0.7365], ["Al", 0.7003, 0.9632, 0.7781], ["Al", 0.4685, 0.4563, 0.7306], ["Al", 0.5258, 0.1646, 0.8904], ["Al", 0.9175, 0.079, 0.7407], ["O", 0.1598, 0.2995, 0.6581], ["O", 0.4674, 0.5997, 0.7626], ["Al", 0.2184, 0.3722, 0.8947], ["O", 0.5287, 0.4734, 0.8243], ["O", 0.1835, 0.856, 0.6505], ["Al", 0.1681, 0.6995, 0.663], ["Al", 0.6392, 0.4438, 0.6728], ["O", 0.3211, 0.6944, 0.656], ["Al", 0.0127, 0.3119, 0.9481], ["O", 0.8509, 0.6048, 0.8357], ["O", 0.72, 0.6715, 0.7845], ["O", 0.0758, 0.1936, 0.7564], ["O", 0.0013, 0.5378, 0.7948], ["O", 0.6538, 0.979, 0.9219], ["Y", 0.9938, 0.3272, 0.7876], ["Al", 0.0264, 0.7482, 0.7234], ["Al", 0.6648, 0.1574, 0.6688], ["O", 0.0407, 0.396, 0.6971], ["Al", 0.2598, 0.7605, 0.8219], ["O", 0.9591, 0.1237, 0.8175], ["O", 0.248, 0.0773, 0.7663], ["Al", 0.7149, 0.9025, 0.8976], ["O", 0.6478, 0.0806, 0.7033], ["O", 0.0135, 0.9719, 0.6544], ["O", 0.0673, 0.4935, 0.9569], ["O", 0.6784, 0.301, 0.9576], ["O", 0.8267, 0.6779, 0.9537], ["O", 0.2661, 0.5535, 0.9048], ["Al", 0.1011, 0.6287, 0.765], ["Al", 0.5484, 0.8938, 0.8461], ["Al", 0.9533, 0.5245, 0.8311], ["O", 0.3056, 0.1636, 0.6574], ["O", 0.7919, 0.1336, 0.7592], ["O", 0.7066, 0.2275, 0.9043], ["O", 0.1192, 0.485, 0.7515], ["O", 0.2747, 0.7115, 0.7846], ["O", 0.1698, 0.9521, 0.7056], ["Al", 0.4297, 0.328, 0.9365], ["O", 0.4865, 0.4568, 0.653], ["Al", 0.7379, 0.7377, 0.7442], ["O", 0.2165, 0.1444, 0.8149], ["Al", 0.4413, 0.6379, 0.8878], ["Y", 0.8198, 0.8325, 0.681], ["Al", 0.2051, 0.4961, 0.7191], ["Al", 0.8363, 0.9797, 0.8367], ["Al", 0.6265, 0.1094, 0.7402], ["O", 0.9387, 0.4838, 0.8888], ["O", 0.8175, 0.0319, 0.8715], ["O", 0.6559, 0.833, 0.6546], ["O", 0.6438, 0.2996, 0.6532], ["Al", 0.4563, 0.1066, 0.832], ["O", 0.9304, 0.0869, 0.7022], ["O", 0.7813, 0.4401, 0.6967], ["Al", 0.9947, 0.2332, 0.6787], ["O", 0.001, 0.9864, 0.959], ["O", 0.2938, 0.9409, 0.8212], ["O", 0.1975, 0.7443, 0.9107], ["Al", 0.8586, 0.7309, 0.8101], ["O", 0.6769, 0.5426, 0.8815], ["O", 0.3559, 0.713, 0.9592], ["O", 0.535, 0.3173, 0.9104], ["O", 0.9337, 0.5813, 0.7431], ["Al", 0.9604, 0.8451, 0.9302], ["O", 0.1647, 0.8031, 0.7487]]}, "structure_after_r2scan": {"lattice_angstrom": [[9.567, 5.524, 0.0], [-9.567, 5.524, 0.0], [0.0, 0.0, 45.673]], "sites_fractional": [["Ga", 0.9972, 0.5016, 0.6119], ["Ga", 0.1653, 0.8391, 0.6101], ["Ga", 0.999, 0.9966, 0.6144], ["Ga", 0.1642, 0.3299, 0.6167], ["Ga", 0.3325, 0.6704, 0.6156], ["Ga", 0.3329, 0.1708, 0.6157], ["Ga", 0.4974, 0.5001, 0.6139], ["Ga", 0.6613, 0.8336, 0.6149], ["Ga", 0.4983, 0.998, 0.6142], ["Ga", 0.6607, 0.3274, 0.6126], ["Ga", 0.8208, 0.657, 0.617], ["Ga", 0.8339, 0.1699, 0.6144], ["N", 0.1668, 0.6699, 0.5995], ["N", 0.3357, 0.0069, 0.6], ["N", 0.1646, 0.1657, 0.6006], ["N", 0.3279, 0.4999, 0.6021], ["N", 0.4963, 0.832, 0.5998], ["N", 0.4966, 0.3321, 0.5997], ["N", 0.6626, 0.6671, 0.6004], ["N", 0.8335, 0.0018, 0.6016], ["N", 0.667, 0.1647, 0.5996], ["N", 0.8272, 0.4969, 0.6002], ["N", 0.9897, 0.8253, 0.6003], ["N", 0.0019, 0.3349, 0.6009], ["Ga", 0.1677, 0.6671, 0.557], ["Ga", 0.3351, 0.0025, 0.5573], ["Ga", 0.1668, 0.1668, 0.5579], ["Ga", 0.3323, 0.5, 0.5584], ["Ga", 0.4995, 0.8329, 0.5575], ["Ga", 0.499, 0.3327, 0.5573], ["Ga", 0.6665, 0.6669, 0.5579], ["Ga", 0.8333, 0.0001, 0.5581], ["Ga", 0.6669, 0.1663, 0.5572], ["Ga", 0.8322, 0.5004, 0.5575], ["Ga", 0.997, 0.8315, 0.5575], ["Ga", 0.0008, 0.3331, 0.5577], ["N", 0.0, 0.5, 0.5434], ["N", 0.1667, 0.8333, 0.5434], ["N", 0.0, 0.0, 0.5434], ["N", 0.1667, 0.3333, 0.5434], ["N", 0.3333, 0.6667, 0.5434], ["N", 0.3333, 0.1667, 0.5434], ["N", 0.5, 0.5, 0.5434], ["N", 0.6667, 0.8333, 0.5434], ["N", 0.5, 0.0, 0.5434], ["N", 0.6667, 0.3333, 0.5434], ["N", 0.8333, 0.6667, 0.5434], ["N", 0.8333, 0.1667, 0.5434], ["Ga", 0.0, 0.5, 0.5006], ["Ga", 0.1667, 0.8333, 0.5006], ["Ga", 0.0, 0.0, 0.5006], ["Ga", 0.1667, 0.3333, 0.5006], ["Ga", 0.3333, 0.6667, 0.5006], ["Ga", 0.3333, 0.1667, 0.5006], ["Ga", 0.5, 0.5, 0.5006], ["Ga", 0.6667, 0.8333, 0.5006], ["Ga", 0.5, 0.0, 0.5006], ["Ga", 0.6667, 0.3333, 0.5006], ["Ga", 0.8333, 0.6667, 0.5006], ["Ga", 0.8333, 0.1667, 0.5006], ["N", 0.1667, 0.6667, 0.4866], ["N", 0.3333, 1.0, 0.4866], ["N", 0.1667, 0.1667, 0.4866], ["N", 0.3333, 0.5, 0.4866], ["N", 0.5, 0.8333, 0.4866], ["N", 0.5, 0.3333, 0.4866], ["N", 0.6667, 0.6667, 0.4866], ["N", 0.8333, 1.0, 0.4866], ["N", 0.6667, 0.1667, 0.4866], ["N", 0.8333, 0.5, 0.4866], ["N", 0.0, 0.8333, 0.4866], ["N", 1.0, 0.3333, 0.4866], ["Ga", 0.1667, 0.6667, 0.4437], ["Ga", 0.3333, 1.0, 0.4437], ["Ga", 0.1667, 0.1667, 0.4437], ["Ga", 0.3333, 0.5, 0.4437], ["Ga", 0.5, 0.8333, 0.4437], ["Ga", 0.5, 0.3333, 0.4437], ["Ga", 0.6667, 0.6667, 0.4437], ["Ga", 0.8333, 1.0, 0.4437], ["Ga", 0.6667, 0.1667, 0.4437], ["Ga", 0.8333, 0.5, 0.4437], ["Ga", 0.0, 0.8333, 0.4437], ["Ga", 1.0, 0.3333, 0.4437], ["N", 0.0, 0.5, 0.4297], ["N", 0.1667, 0.8333, 0.4297], ["N", 0.0, 0.0, 0.4297], ["N", 0.1667, 0.3333, 0.4297], ["N", 0.3333, 0.6667, 0.4297], ["N", 0.3333, 0.1667, 0.4297], ["N", 0.5, 0.5, 0.4297], ["N", 0.6667, 0.8333, 0.4297], ["N", 0.5, 0.0, 0.4297], ["N", 0.6667, 0.3333, 0.4297], ["N", 0.8333, 0.6667, 0.4297], ["N", 0.8333, 0.1667, 0.4297], ["Ga", 0.0, 0.5, 0.3869], ["Ga", 0.1667, 0.8333, 0.3869], ["Ga", 0.0, 0.0, 0.3869], ["Ga", 0.1667, 0.3333, 0.3869], ["Ga", 0.3333, 0.6667, 0.3869], ["Ga", 0.3333, 0.1667, 0.3869], ["Ga", 0.5, 0.5, 0.3869], ["Ga", 0.6667, 0.8333, 0.3869], ["Ga", 0.5, 0.0, 0.3869], ["Ga", 0.6667, 0.3333, 0.3869], ["Ga", 0.8333, 0.6667, 0.3869], ["Ga", 0.8333, 0.1667, 0.3869], ["N", 0.1667, 0.6667, 0.3728], ["N", 0.3333, 1.0, 0.3728], ["N", 0.1667, 0.1667, 0.3728], ["N", 0.3333, 0.5, 0.3728], ["N", 0.5, 0.8333, 0.3728], ["N", 0.5, 0.3333, 0.3728], ["N", 0.6667, 0.6667, 0.3728], ["N", 0.8333, 1.0, 0.3728], ["N", 0.6667, 0.1667, 0.3728], ["N", 0.8333, 0.5, 0.3728], ["N", 0.0, 0.8333, 0.3728], ["N", 1.0, 0.3333, 0.3728], ["H", 0.3333, 1.0, 0.3505], ["H", 0.1667, 0.1667, 0.3505], ["H", 0.3333, 0.5, 0.3505], ["H", 0.5, 0.8333, 0.3505], ["H", 0.6667, 0.6667, 0.3505], ["H", 0.6667, 0.1667, 0.3505], ["H", 0.8333, 0.5, 0.3505], ["H", 0.0, 0.8333, 0.3505], ["H", 1.0, 0.3333, 0.3505], ["Ga", 0.0112, 0.5039, 0.9986], ["Ga", 0.1702, 0.8383, 0.9989], ["Ga", 0.9986, 0.9978, 0.9994], ["Ga", 0.1667, 0.3251, 0.002], ["Ga", 0.3373, 0.6727, 0.9996], ["Ga", 0.3357, 0.1671, 0.0008], ["Ga", 0.506, 0.5, 0.9978], ["Ga", 0.6685, 0.8326, 0.0048], ["Ga", 0.5038, 0.0015, 0.0028], ["Ga", 0.6705, 0.3295, 0.9973], ["Ga", 0.8365, 0.6695, 0.9964], ["Ga", 0.8326, 0.1672, 0.0007], ["N", 0.1703, 0.6703, 0.0136], ["N", 0.3363, 0.002, 0.0144], ["N", 0.1671, 0.1603, 0.0156], ["N", 0.3367, 0.5005, 0.0115], ["N", 0.4999, 0.8321, 0.0162], ["N", 0.5057, 0.335, 0.0129], ["N", 0.6705, 0.6621, 0.0141], ["N", 0.8363, 0.0031, 0.0146], ["N", 0.6703, 0.1695, 0.0155], ["N", 0.8397, 0.5024, 0.0104], ["N", 0.9989, 0.831, 0.0133], ["N", 0.0025, 0.3354, 0.0142], ["Ga", 0.167, 0.6673, 0.0564], ["Ga", 0.3331, 0.0001, 0.0568], ["Ga", 0.1664, 0.165, 0.0574], ["Ga", 0.3347, 0.5007, 0.0559], ["Ga", 0.4991, 0.833, 0.0579], ["Ga", 0.5013, 0.3337, 0.056], ["Ga", 0.6675, 0.6645, 0.0567], ["Ga", 0.835, 0.0017, 0.0571], ["Ga", 0.6674, 0.1678, 0.0573], ["Ga", 0.8342, 0.5007, 0.055], ["Ga", 0.9993, 0.8325, 0.056], ["Ga", 0.9999, 0.334, 0.0568], ["N", 0.0, 0.5, 0.0709], ["N", 0.1667, 0.8333, 0.0709], ["N", 0.0, 0.0, 0.0709], ["N", 0.1667, 0.3333, 0.0709], ["N", 0.3333, 0.6667, 0.0709], ["N", 0.3333, 0.1667, 0.0709], ["N", 0.5, 0.5, 0.0709], ["N", 0.6667, 0.8333, 0.0709], ["N", 0.5, 0.0, 0.0709], ["N", 0.6667, 0.3333, 0.0709], ["N", 0.8333, 0.6667, 0.0709], ["N", 0.8333, 0.1667, 0.0709], ["Ga", 0.0, 0.5, 0.1137], ["Ga", 0.1667, 0.8333, 0.1137], ["Ga", 0.0, 0.0, 0.1137], ["Ga", 0.1667, 0.3333, 0.1137], ["Ga", 0.3333, 0.6667, 0.1137], ["Ga", 0.3333, 0.1667, 0.1137], ["Ga", 0.5, 0.5, 0.1137], ["Ga", 0.6667, 0.8333, 0.1137], ["Ga", 0.5, 0.0, 0.1137], ["Ga", 0.6667, 0.3333, 0.1137], ["Ga", 0.8333, 0.6667, 0.1137], ["Ga", 0.8333, 0.1667, 0.1137], ["N", 0.1667, 0.6667, 0.1277], ["N", 0.3333, 1.0, 0.1277], ["N", 0.1667, 0.1667, 0.1277], ["N", 0.3333, 0.5, 0.1277], ["N", 0.5, 0.8333, 0.1277], ["N", 0.5, 0.3333, 0.1277], ["N", 0.6667, 0.6667, 0.1277], ["N", 0.8333, 1.0, 0.1277], ["N", 0.6667, 0.1667, 0.1277], ["N", 0.8333, 0.5, 0.1277], ["N", 0.0, 0.8333, 0.1277], ["N", 1.0, 0.3333, 0.1277], ["Ga", 0.1667, 0.6667, 0.1706], ["Ga", 0.3333, 1.0, 0.1706], ["Ga", 0.1667, 0.1667, 0.1706], ["Ga", 0.3333, 0.5, 0.1706], ["Ga", 0.5, 0.8333, 0.1706], ["Ga", 0.5, 0.3333, 0.1706], ["Ga", 0.6667, 0.6667, 0.1706], ["Ga", 0.8333, 1.0, 0.1706], ["Ga", 0.6667, 0.1667, 0.1706], ["Ga", 0.8333, 0.5, 0.1706], ["Ga", 0.0, 0.8333, 0.1706], ["Ga", 1.0, 0.3333, 0.1706], ["N", 0.0, 0.5, 0.1846], ["N", 0.1667, 0.8333, 0.1846], ["N", 0.0, 0.0, 0.1846], ["N", 0.1667, 0.3333, 0.1846], ["N", 0.3333, 0.6667, 0.1846], ["N", 0.3333, 0.1667, 0.1846], ["N", 0.5, 0.5, 0.1846], ["N", 0.6667, 0.8333, 0.1846], ["N", 0.5, 0.0, 0.1846], ["N", 0.6667, 0.3333, 0.1846], ["N", 0.8333, 0.6667, 0.1846], ["N", 0.8333, 0.1667, 0.1846], ["Ga", 0.0, 0.5, 0.2275], ["Ga", 0.1667, 0.8333, 0.2275], ["Ga", 0.0, 0.0, 0.2275], ["Ga", 0.1667, 0.3333, 0.2275], ["Ga", 0.3333, 0.6667, 0.2275], ["Ga", 0.3333, 0.1667, 0.2275], ["Ga", 0.5, 0.5, 0.2275], ["Ga", 0.6667, 0.8333, 0.2275], ["Ga", 0.5, 0.0, 0.2275], ["Ga", 0.6667, 0.3333, 0.2275], ["Ga", 0.8333, 0.6667, 0.2275], ["Ga", 0.8333, 0.1667, 0.2275], ["N", 0.1667, 0.6667, 0.2415], ["N", 0.3333, 1.0, 0.2415], ["N", 0.1667, 0.1667, 0.2415], ["N", 0.3333, 0.5, 0.2415], ["N", 0.5, 0.8333, 0.2415], ["N", 0.5, 0.3333, 0.2415], ["N", 0.6667, 0.6667, 0.2415], ["N", 0.8333, 1.0, 0.2415], ["N", 0.6667, 0.1667, 0.2415], ["N", 0.8333, 0.5, 0.2415], ["N", 0.0, 0.8333, 0.2415], ["N", 1.0, 0.3333, 0.2415], ["H", 0.3333, 1.0, 0.2638], ["H", 0.1667, 0.1667, 0.2638], ["H", 0.3333, 0.5, 0.2638], ["H", 0.5, 0.8333, 0.2638], ["H", 0.6667, 0.6667, 0.2638], ["H", 0.6667, 0.1667, 0.2638], ["H", 0.8333, 0.5, 0.2638], ["H", 0.0, 0.8333, 0.2638], ["H", 1.0, 0.3333, 0.2638], ["Y", 0.5145, 0.8394, 0.6893], ["O", 0.2602, 0.2819, 0.9181], ["Al", 0.5313, 0.5391, 0.7894], ["O", 0.1919, 0.3586, 0.8001], ["Al", 0.8127, 0.6908, 0.8666], ["Al", 0.951, 0.4966, 0.6878], ["O", 0.5278, 0.0098, 0.6535], ["O", 0.8412, 0.2046, 0.6557], ["O", 0.4899, 0.3662, 0.6999], ["O", 0.8894, 0.7917, 0.7221], ["O", 0.5154, 0.1801, 0.7988], ["O", 0.5293, 0.4994, 0.9555], ["O", 0.0137, 0.8464, 0.7959], ["Al", 0.3989, 0.7286, 0.7585], ["O", 0.5401, 0.9083, 0.7578], ["O", 0.5346, 0.0495, 0.8558], ["Al", 0.0544, 0.6634, 0.8844], ["O", 0.6587, 0.3014, 0.7496], ["O", 0.1156, 0.2983, 0.8624], ["Al", 0.2634, 0.9849, 0.7385], ["O", 0.4706, 0.2407, 0.8583], ["Al", 0.1517, 0.1349, 0.9421], ["O", 0.3934, 0.4724, 0.8767], ["Al", 0.5099, 0.4244, 0.8599], ["O", 0.4196, 0.3529, 0.7646], ["Al", 0.4798, 0.2221, 0.7658], ["O", 0.4441, 0.0815, 0.7395], ["O", 0.016, 0.5443, 0.651], ["Y", 0.7489, 0.4531, 0.9174], ["O", 0.5787, 0.7994, 0.8713], ["O", 0.8362, 0.1946, 0.96], ["O", 0.5368, 0.0002, 0.9641], ["Y", 0.8929, 0.2701, 0.8749], ["O", 0.7889, 0.8227, 0.9141], ["O", 0.4035, 0.0285, 0.9122], ["O", 0.1235, 0.9855, 0.9175], ["O", 0.8283, 0.825, 0.8412], ["O", 0.9446, 0.7344, 0.8938], ["O", 0.6427, 0.8048, 0.9661], ["O", 0.3067, 0.4243, 0.7094], ["O", 0.6458, 0.7759, 0.7129], ["O", 0.0754, 0.6738, 0.6963], ["O", 0.1027, 0.67, 0.8469], ["Al", 0.1747, 0.987, 0.8011], ["Al", 0.5274, 0.8458, 0.946], ["O", 0.1188, 0.266, 0.9641], ["O", 0.8057, 0.9223, 0.7594], ["Al", 0.7555, 0.4706, 0.7351], ["O", 0.033, 0.3068, 0.9118], ["O", 0.7697, 0.6235, 0.6569], ["Al", 0.2401, 0.921, 0.9257], ["O", 0.3207, 0.1876, 0.961], ["Al", 0.2215, 0.2389, 0.7778], ["Al", 0.2072, 0.6267, 0.9342], ["Al", 0.3406, 0.3402, 0.6759], ["O", 0.8987, 0.3546, 0.8321], ["Al", 0.126, 0.2369, 0.8293], ["Al", 0.6556, 0.6886, 0.9411], ["O", 0.168, 0.8466, 0.9599], ["Al", 0.1722, 0.9985, 0.6692], ["O", 0.378, 0.7532, 0.8406], ["Al", 0.6673, 0.1413, 0.9406], ["O", 0.6688, 0.9409, 0.8163], ["O", 0.3354, 0.6872, 0.7208], ["O", 0.5235, 0.7053, 0.921], ["O", 0.6521, 0.5529, 0.7359], ["Al", 0.6941, 0.9691, 0.778], ["Al", 0.4651, 0.4628, 0.7304], ["Al", 0.5167, 0.1665, 0.8902], ["Al", 0.9129, 0.0849, 0.7406], ["O", 0.1575, 0.303, 0.6582], ["O", 0.4601, 0.6031, 0.7619], ["Al", 0.2102, 0.3766, 0.8943], ["O", 0.5185, 0.4787, 0.8236], ["O", 0.1844, 0.8608, 0.6509], ["Al", 0.1678, 0.7039, 0.6636], ["Al", 0.6362, 0.4472, 0.6731], ["O", 0.3202, 0.6987, 0.656], ["Al", 0.0061, 0.3148, 0.9479], ["O", 0.8412, 0.6088, 0.8345], ["O", 0.7123, 0.677, 0.7839], ["O", 0.0715, 0.1978, 0.7562], ["O", 0.9997, 0.5456, 0.7947], ["O", 0.6471, 0.9824, 0.9217], ["Y", 0.9873, 0.3329, 0.7876], ["Al", 0.0245, 0.7559, 0.7237], ["Al", 0.6643, 0.1631, 0.6688], ["O", 0.0384, 0.4022, 0.697], ["Al", 0.251, 0.7637, 0.8221], ["O", 0.9497, 0.1285, 0.8174], ["O", 0.2483, 0.0863, 0.7666], ["Al", 0.7083, 0.9075, 0.8971], ["O", 0.648, 0.0907, 0.7035], ["O", 0.0123, 0.9742, 0.6544], ["O", 0.0628, 0.4964, 0.9573], ["O", 0.6744, 0.3044, 0.9578], ["O", 0.82, 0.6818, 0.9536], ["O", 0.2591, 0.5579, 0.9045], ["Al", 0.0993, 0.6349, 0.7649], ["Al", 0.5383, 0.8961, 0.8459], ["Al", 0.945, 0.5299, 0.8303], ["O", 0.3041, 0.1675, 0.6575], ["O", 0.7871, 0.1402, 0.7591], ["O", 0.6977, 0.2297, 0.9042], ["O", 0.1163, 0.4912, 0.7513], ["O", 0.2722, 0.7179, 0.7848], ["O", 0.1679, 0.958, 0.7059], ["Al", 0.4206, 0.3315, 0.9361], ["O", 0.484, 0.4598, 0.6529], ["Al", 0.7343, 0.7443, 0.7442], ["O", 0.2074, 0.1485, 0.815], ["Al", 0.4337, 0.6421, 0.8872], ["Y", 0.8175, 0.8368, 0.6811], ["Al", 0.2029, 0.502, 0.7191], ["Al", 0.8275, 0.9842, 0.8366], ["Al", 0.6253, 0.1211, 0.74], ["O", 0.9287, 0.4872, 0.8891], ["O", 0.8129, 0.0376, 0.8716], ["O", 0.654, 0.836, 0.6546], ["O", 0.6424, 0.304, 0.6533], ["Al", 0.449, 0.1105, 0.832], ["O", 0.9274, 0.0929, 0.7021], ["O", 0.7782, 0.4454, 0.6969], ["Al", 0.9931, 0.2395, 0.6789], ["O", 0.9941, 0.9884, 0.9591], ["O", 0.2864, 0.9451, 0.8212], ["O", 0.1837, 0.7446, 0.9112], ["Al", 0.8514, 0.7377, 0.8094], ["O", 0.6669, 0.5446, 0.8808], ["O", 0.3489, 0.7158, 0.9591], ["O", 0.526, 0.3175, 0.9107], ["O", 0.931, 0.5881, 0.7431], ["Al", 0.9504, 0.8485, 0.9295], ["O", 0.1626, 0.8101, 0.749]]}, "definitions": "The barrier for holes is the channel's valence edge less the insulator's, and that for electrons is the insulator's conduction edge less the channel's. By our own rule, the glass's valence edge passes over one filled level for every 20 anions, which in oxides usually puts it 0.2 to 0.7 eV under the highest, and with nitrogen can put it further. Its conduction edge passes over up to as many empty levels that are spread over fewer than ten atoms.", "run_times": ["r²SCAN and HSE06 on the channel's crystal (4 atoms): 11 s on 16 vCPUs (Intel Xeon).", "melt, quench and vibrations of the glass with PET-MAD, 6 runs (120 atoms): 1,290 to 1,602 s each on 4 vCPUs (Intel Xeon).", "r²SCAN relaxation of the glass in the DFT code, 6 runs (120 atoms): 128 to 296 s each on 16 vCPUs (AMD EPYC, Intel Xeon).", "levels of the glass in the DFT code, once with HSE06 and twice with dielectric-dependent PBE0, 6 runs (120 atoms): 147 to 430 s each on 16 vCPUs (AMD EPYC, Intel Xeon).", "melt and quench of the insulator on the channel with PET-MAD, 10 runs (302 atoms): 955 to 2,778 s each on 16 vCPUs (AMD EPYC, Intel Xeon).", "r²SCAN relaxation of the stack in the DFT code, 10 runs (392 atoms): 277 to 527 s each on 16 vCPUs (AMD EPYC, Intel Xeon)."]}